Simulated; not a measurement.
{"formula": "CH2ClI", "space_group": "Pna2_1", "property": "relaxed structure and formation energy", "method": {"name": "r²SCAN+rVV10", "program": "dft", "known_error": "On molecular and organic crystals with hydrogen in our tests, none with a Hubbard U, it put 14 formation energies 0.1 eV per atom below their measured enthalpies, and made volumes 5% too small, on average. Its competing phases and elements may have used any of our builds. Put on one zero, their energies agreed within 0.13 meV per atom in nine of ten, but about one magnetic run in fifty ended in another state."}, "notes": ["The values with spin–orbit coupling rest on a further run, with no atom moved. All the others leave it out.", "The hull is built from a list of measured and predicted phases of these elements, in the same method. Most of those were relaxed by a learned potential and then loosely by DFT, which in a few left the potential's cell as it was.", "The formation energy leaves out zero-point energy, which matters with so much hydrogen.", "The cohesive energy is relative to free atoms, and not to free molecules.", "An organic compound can lie far above the hull and still keep, since its bonds change only over high barriers.", "The groups are judged by their atoms' distances, and leave out bonds to metals.", "A label such as C1 counts that element's sites, in the structure's order.", "Our list of phases has no other structure of this formula, so none was compared.", "In a crystal of molecules, the gap in r²SCAN+rVV10 was typically 35 to 45% narrower than by G₀W₀ in our tests.", "With spin–orbit coupling a gap in r²SCAN+rVV10 is usually too narrow, so it needn't be nearer the real one than the gap without."], "structure": {"cell": {"a": 7.642, "b": 4.859, "c": 20.808}, "sites": [["C", "4a", 0.0592, -0.0008, 0], ["C", "4a", 0.2282, 0.0105, 0.1918], ["H", "4a", 0.0499, 0.1948, 0.0249], ["H", "4a", 0.1019, 0.0654, 0.2118], ["H", "4a", 0.1898, 0.9575, 0.9821], ["H", "4a", 0.2254, 0.8181, 0.1655], ["I", "4a", 0.1097, 0.9784, 0.4172], ["I", "4a", 0.0999, 0.4482, 0.7726], ["Cl", "4a", -0.0009, 0.7319, 0.0535], ["Cl", "4a", 0.2028, 0.7766, 0.6398]], "relaxed_in": "r²SCAN+rVV10", "before_relaxation": {"source": "a measured one from the Crystallography Open Database", "space_group": "Pna2_1", "cell": {"a": 7.967, "b": 4.87, "c": 21.351}, "sites": [["C", "4a", 0.069, 0, 0], ["C", "4a", 0.2195, 0.005, 0.1966], ["H", "4a", 0.0692, 0.1769, 0.021], ["H", "4a", 0.1078, 0.0537, 0.2109], ["H", "4a", 0.1828, 0.9624, 0.9864], ["H", "4a", 0.2111, 0.8331, 0.1738], ["I", "4a", 0.0877, 0.9762, 0.4208], ["I", "4a", 0.1209, 0.4482, 0.776], ["Cl", "4a", 0.0054, 0.74, 0.0549], ["Cl", "4a", 0.2054, 0.7656, 0.6449]]}}, "values": {"formation_energy_eV_per_atom": -0.132, "energy_above_hull_meV_per_atom": 185, "cohesive_energy_eV_per_atom": 3.16, "band_gap_eV": 3.83, "gap_is_direct": true, "least_direct_gap_eV": 3.83, "density_g_per_cm3": 3.03, "volume_Å3_per_atom": 19.32, "magnetic_order": "none", "formation_energy_with_spin_orbit_eV_per_atom": -0.129, "band_gap_with_spin_orbit_eV": 3.56, "least_direct_gap_with_spin_orbit_eV": 3.64, "covalent_groups_of_non_metals_per_formula_unit": {"CH2ClI": 1}, "dimensions_of_bonding": 0, "is_polar": true, "nearest_neighbours_Å": {"C–H": 1.08, "C–Cl": 1.77, "C–I": 2.15}, "neighbours": {"C1 and C2": "2 H at 1.08 Å (113° apart), 1 Cl at 1.77 Å and 1 I at 2.15 to 2.16 Å (Cl–C–I 113 to 114°)", "H1, H2, H3 and H4": "1 C at 1.08 Å", "I1 and I2": "1 C at 2.15 to 2.16 Å", "Cl1 and Cl2": "1 C at 1.77 Å"}, "lowest_mixture_of_other_formulas": [{"formula": "HCl", "space_group": "Cmc2_1", "share_of_atoms": 0.4, "formation_energy_eV_per_atom": -0.632, "structure_is_from": "the Materials Project"}, {"formula": "CH4", "space_group": "I-43m", "share_of_atoms": 0.25, "formation_energy_eV_per_atom": -0.258, "structure_is_from": "the Materials Project"}, {"formula": "I2", "share_of_atoms": 0.2}, {"formula": "C", "share_of_atoms": 0.15}], "energy_above_that_mixture_meV_per_atom": 185}, "measured": ["Measured at 180 K: a = 7.967 Å, b = 4.870 Å and c = 21.351 Å (Podsiadło and Katrusiak, CrystEngComm, 2009; COD 7200699). The relaxed volume is 6.7% smaller. In the measured cell, the relaxed fractional coordinates put every atom but H within 0.18 Å of its measured place, and every H within 0.24 Å. A measured place of H is often rough, above all where it was found with X-rays, which hardly see H and put it too near the atom that it is bonded to.", "Measured: volume 20.71 Å³/atom (180 K, diffraction)."], "notes_on_the_results": {"notes": ["DFT reaches this structure both by itself and after a learned potential has taken the relaxation's first steps. No distortion of lower symmetry was looked for, except any that an order of spins or orbitals brings, so the crystal may be unstable against one.", "Its volume ends 7% smaller than in the measured structure from which it began. The calculation leaves out thermal and zero-point expansion.", "The strongest bonds, judged by their lengths, form separate CH₂ICl groups, and the shortest contact between those is H–Cl at 2.71 Å. Between atoms other than H it is Cl–Cl at 3.36 Å.", "The formation energy is relative to graphite, H₂ molecules, solid I₂ and Cl₂ molecules.", "The relaxed crystal is itself among the listed phases, and the Materials Project or the COD lists a sample in its space group.", "No moments survive from a start with parallel spins.", "The band gap is direct, at a point near k = (0.43, 0, 0). Here k is in the reciprocal axes of the conventional cell."]}, "run_times": {"relaxation_and_ground_state": ["The learned potential PET-MAD, first guess at the structure, which DFT may not use (40 atoms): 20 s on 4 vCPUs (Intel Xeon).", "r²SCAN+rVV10 single point, 2 runs (40 atoms, spin-polarised): 20 s (12 k-points) and 25 s (18 k-points) on 16 vCPUs (AMD EPYC).", "r²SCAN+rVV10 single point (40 atoms, 12 k-points): 25 s on 4 vCPUs (Intel Xeon).", "r²SCAN+rVV10 relaxation, 4 runs (40 atoms): from 18 s (48 k-points, 2 steps) to 25 s (12 k-points, 11 steps) on 16 vCPUs (AMD EPYC), summing to 81 s.", "r²SCAN+rVV10 single point with band energies, 3 runs (40 atoms, 18 k-points): from 20 s (bands at 26 k-points) to 37 s (bands at 40 k-points) on 16 vCPUs, summing to 81 s.", "r²SCAN+rVV10+SOC single point with band energies, 2 runs (40 atoms, 12 k-points): 36 s (with a search for the band edges over many further k-points) and 39 s (bands at 16 k-points) on 16 vCPUs (AMD EPYC).", "Together these used 78 vCPU-minutes."]}}